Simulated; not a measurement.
{"formula": "FeNi3", "space_group": "I4/mmm", "property": "dilute substitutional solute", "of": {"solute": "Al"}, "method": {"name": "r²SCAN supercell, relaxed in a fixed cell and corrected for its strain", "program": "dft", "known_error": "In pure non-magnetic metals, plain r²SCAN missed 22 measured heats of solution by 0.13 eV on average and up to 0.5, 32 changes of volume by 0.6 Å³ and up to 3.8, with transition metals' the worst, and 18 bindings with a vacancy by 0.07 eV and up to 0.2, and all three heats at saturation were 0.3 to 0.7 eV too high; no compound was checked; no magnet was checked in this functional."}, "notes": ["One atom of Al took the place of one of Fe or Ni in a ferromagnetic supercell of 64 atoms that repeats every 9.9 Å, and the atoms were relaxed in the fixed cell. Each of three unlike sites was calculated.", "An element's sites are numbered in the order in which the structure lists them.", "The remaining notes are on the crystal's structure and ground state.", "r²SCAN puts the magnetic metals Cr, Fe and Co too low in energy beside many of their compounds, so one that has been made can seem unstable, most of all where that element is among its competing phases.", "r²SCAN can give a metal moments that are too large, or that the real one lacks, and can choose the wrong order."], "values": {"replaces": "Fe", "heat_of_solution_from_its_element_eV": -1.18, "chemical_potential_of_the_replaced_atom_for_that_heat_from_its_element_eV": -0.24, "heat_of_solution_at_saturation_eV": 0.82, "change_of_volume_Å3_per_solute_atom": 0.8}, "structure": {"cell": {"a": 3.514, "c": 7.02}, "sites": [["Fe", "2a", 0, 0, 0], ["Ni", "2b", 0, 0, 0.5], ["Ni", "4d", 0, 0.5, 0.25]], "relaxed_in": "r²SCAN", "starting_structure": "a calculated one from the Materials Project"}, "ground_state": {"method": "r²SCAN", "program": "dft", "energy_above_hull_meV_per_atom": 32, "magnetic_order": "ferromagnetic"}, "notes_on_the_results": {"notes": ["Its heat of solution on Fe is −1.18 eV, counted from fcc Al (space group Fm-3m), so dissolving it gives off heat. That is for the growth of the host that favours the solute most, with a chemical potential, counted from the element at 0 K, of −0.24 eV for Fe, in equilibrium with solid Fe₃Ni₇ from Alexandria and solid FeNi₅ from Alexandria. The heat would be −1.08 eV on Ni1 and −0.86 eV on Ni2, in the growth that favours each. At saturation the heat on Fe is 0.82 eV, with chemical potentials, counted from the elements at 0 K, of −2.00 eV for Al and −0.24 eV for Fe, in equilibrium with solid Fe₃Ni₇ from Alexandria, solid FeNi₅ from Alexandria and solid Fe₄Ni₁₅Al from Alexandria. That heat depends on how stable solid Fe₃Ni₇, solid FeNi₅ and solid Fe₄Ni₁₅Al really are, for which only a predicted structure was used. The higher the heat at saturation, the less dissolves.", "With the Al on Fe, relaxing moves the nearest atoms: 12 Ni by 0.02 Å outwards. The Al stays on the site, and as nearest neighbours has 12 Ni at 2.50 Å. By the cell's stress and the host's bulk modulus, each atom of Al would swell the crystal by 0.8 Å³, or 7% of a mean atom's volume. The Al has next to no moment. It changes the crystal's net moment by −4.24 μB.", "On Ni1 the Al would change the volume by +2.5 Å³, and has 8 Ni at 2.48 Å and 4 Fe at 2.55 Å. On Ni2 it would change the volume by +2.6 Å³, and has 8 Ni at 2.48 Å and 4 Fe at 2.57 Å.", "No site between the atoms was calculated. Each cell was relaxed again after the Al had been pushed 0.3 Å off its place, so that no symmetry could hold it. That gained no more than 0.02 eV. A lower form may still have been missed. Zero-point motion and the entropy of vibrations are left out.", "The remaining notes are on the crystal's structure and ground state.", "The crystal lies 32 meV per atom above another structure of this formula, a measured one (COD 9013941) in space group Pm-3m."]}, "run_times": {"this_property": ["Choice of a supercell: 4 s on 16 vCPUs (Intel Xeon).", "r²SCAN single point, 6 runs (spin-polarised): from 26 s (4 atoms, 3,072 k-points) to 3.0 min (64 atoms, 192 k-points) on 16 vCPUs (AMD EPYC), summing to 7.7 min.", "r²SCAN relaxation in a fixed cell, 9 runs (64 atoms, 3×3×3 k-mesh, spin-polarised): from 57 s (3 steps) to 4.2 min (5 steps) on 16 vCPUs, summing to 20 min.", "Together these used 7.5 vCPU-hours.", "Its runs, timed or not, include those on the perfect crystal, but not any shared ones behind its elements' energies and its competing phases."]}}